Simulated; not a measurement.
{"formula": "VGe2", "space_group": "I4/mcm", "property": "electric field gradients and quadrupole couplings", "method": {"name": "r²SCAN", "program": "dft", "known_error": "In our tests on 74 crystals, none a known magnet or with a U, 83 quadrupole couplings lay typically 10% from the measured ones, but small ones can be far off, and in four salts with nearly degenerate d orbitals Fe's Mössbauer splittings were mostly 1.6 to 3 times too large."}, "notes": ["The gradients are for atoms at rest. Vzz is the tensor's principal value of largest size. A coupling is the size of eQVzz/h, for the isotope's tabulated quadrupole moment Q (Stone, IAEA, INDC(NDS)-0833, 2021).", "The gradients are those of the magnetic state, whose order, uneven filling of the orbitals or slight distortion can give a site a gradient or an asymmetry that the structure's symmetry forbids. Where it makes a site's atoms differ, the largest is given. An NQR line leaves out the hyperfine field of that order, which would split it."], "caution": "Some of these results are doubtful; see the notes after them.", "structure": {"cell": {"a": 6.149, "c": 5.068}, "sites": [["V", "4a", 0, 0, 0.25], ["Ge", "8h", 0.1573, 0.6573, 0]], "relaxed_in": "r²SCAN", "starting_structure": "a calculated one from the Alexandria database"}, "values": {"sites": {"V": {"Vzz_1e21_V_per_m2": -3.66, "asymmetry": 0.0, "Vzz_axis": "along c (towards a neighbouring V)", "isotope": "51V", "quadrupole_coupling_size_MHz": 4.61, "highest_NQR_line_MHz": 0.987}, "Ge": {"Vzz_1e21_V_per_m2": -15.2, "asymmetry": 0.09, "isotope": "73Ge", "quadrupole_coupling_size_MHz": 72.1, "highest_NQR_line_MHz": 12.0}}}, "ground_state": {"method": "r²SCAN", "program": "dft", "energy_above_hull_meV_per_atom": 157, "magnetic_order": "antiferromagnetic"}, "notes_on_the_results": {"notes": ["By Löwdin's projections, V's d orbitals hold 4.00 electrons, and dxy + dx²−y² − (dxz + dyz)/2 − dz² is −0.14, with z along the axis of Vzz. These counts move charge from anions to cations, so they compare only between sites with like neighbours, and to about 0.03 electron. A positive imbalance makes Vzz more positive, but uneven p orbitals, which aren't counted, often outweigh it.", "At Ge, a coarser mesh of k-points may change the gradient by up to a quarter, or by 0.04 × 10²¹ V/m² where it is small.", "The remaining notes are on the crystal's structure and ground state.", "Another structure of this formula, one from the Materials Project in space group P6_222, lies 62 meV per atom below the crystal.", "Only some starts reach its moments, and DFT often gives such a metal moments that the real one lacks, so this one's may not be real."]}, "run_times": {"this_property": ["r²SCAN single point with electric field gradients, 2 runs (12 atoms, spin-polarised): 30 s (448 k-points) and 33 s (1,008 k-points) on 16 vCPUs.", "r²SCAN single point (12 atoms, 448 k-points, spin-polarised): 22 s on 16 vCPUs (AMD EPYC).", "Together these used 23 vCPU-minutes."]}}